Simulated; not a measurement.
{"formula": "K3Ta2AsSe11", "space_group": "Cc", "property": "relaxed structure and ground state", "method": {"name": "PBE", "program": "VASP 6.6.1", "in_general": "The crystal is relaxed with density functional theory in VASP, a plane-wave PAW code, using PBE, a GGA functional, with spin. DFT starts from a learned potential's guess (PET-MAD or PET-OMat) where that lies near the starting structure, and from the starting structure too where the guess goes far. A few collinear magnetic orders are tried wherever a moment survives, and the relaxation keeps the starting symmetry unless such an order lowers it. All this is at 0 K, for perfectly ordered crystals, without zero-point energy, spin–orbit coupling, a Hubbard U or long-range dispersion forces. VASP gives the energies, forces and stresses, and our own optimiser moves the atoms and the cell, with the stress corrected for the finite cutoff."}, "values": {"volume_Å3_per_atom": 30.1, "density_g_per_cm3": 4.62, "formation_energy_eV_per_atom": -0.733, "band_gap_eV": 1.17, "least_direct_gap_eV": 1.22, "magnetic_order": "none"}, "structure": {"cell": {"a": 15.221, "b": 13.521, "c": 10.063, "beta": 98.8}, "sites": [["K", "4a", 0, 0.0687, 0], ["K", "4a", 0.1185, 0.4126, 0.761], ["K", "4a", 0.2438, 0.0707, 0.6515], ["Ta", "4a", 0.201, 0.2283, 0.2711], ["Ta", "4a", 0.3851, 0.2973, 0.0872], ["As", "4a", 0.4648, 0.1604, 0.8169], ["Se", "4a", 0.0355, 0.1666, 0.6735], ["Se", "4a", 0.0912, 0.3052, 0.0765], ["Se", "4a", 0.1182, 0.3445, 0.4255], ["Se", "4a", 0.1333, 0.0782, 0.327], ["Se", "4a", 0.2113, 0.2045, 0.0135], ["Se", "4a", 0.2995, 0.4618, 0.0257], ["Se", "4a", 0.3051, 0.4027, 0.2508], ["Se", "4a", 0.327, 0.2525, 0.4795], ["Se", "4a", 0.369, 0.1648, 0.2904], ["Se", "4a", 0.3992, 0.321, 0.8318], ["Se", "4a", 0.3949, 0.1058, 0.0123]], "relaxed_in": "PBE", "starting_structure": "a measured one from the Crystallography Open Database", "before_relaxation": {"space_group": "Cc", "cell": {"a": 14.924, "b": 12.938, "c": 9.943, "beta": 100.32}, "sites": [["K", "4a", 0, 0.0675, 0], ["K", "4a", 0.1196, 0.4193, 0.7515], ["K", "4a", 0.2468, 0.0768, 0.6657], ["Ta", "4a", 0.2014, 0.2274, 0.272], ["Ta", "4a", 0.3861, 0.2904, 0.0871], ["As", "4a", 0.4651, 0.1494, 0.818], ["Se", "4a", 0.0383, 0.1704, 0.6733], ["Se", "4a", 0.0902, 0.3098, 0.0718], ["Se", "4a", 0.1208, 0.3481, 0.4265], ["Se", "4a", 0.1297, 0.0765, 0.3289], ["Se", "4a", 0.2062, 0.2015, 0.0126], ["Se", "4a", 0.3006, 0.4625, 0.0241], ["Se", "4a", 0.3089, 0.4046, 0.2488], ["Se", "4a", 0.3337, 0.2471, 0.4821], ["Se", "4a", 0.3703, 0.1554, 0.2944], ["Se", "4a", 0.3952, 0.3136, 0.828], ["Se", "4a", 0.4006, 0.0925, 0.0125]]}}, "measured": ["Measured at an unlisted temperature: a = 14.924 Å, b = 12.938 Å, c = 9.943 Å and β = 100.32° (Do and Kanatzidis, Journal of Alloys and Compounds 381, 41, 2004; COD 1536479). The relaxed volume is 8.4% larger. In the measured cell, the relaxed fractional coordinates put every atom within 0.19 Å of its measured place. One K atom's nearest As in the measured crystal lies at 3.47 Å, and in the relaxed one those two lie 3.72 Å apart. Either the calculation or the measurement may be at fault, since published coordinates are often much less sure than the cell."], "notes_on_the_results": {"notes": ["Relaxed K₃Ta₂AsSe₁₁: space group Cc, 34 atoms in the primitive cell, 30.10 Å³ per atom, 4.62 g/cm³", "Neighbours: K1 has 10 Se at 3.42 to 3.96 Å [1 more Se at 4.16 Å]. K2 has 9 Se at 3.50 to 3.99 Å [2 more Se at 4.24 to 4.25 Å]. K3 has 8 Se at 3.30 to 4.02 Å and 1 As at 3.72 Å [1 more Se at 4.16 Å]. Ta1 and Ta2 have 7 Se at 2.37 to 2.92 Å [distorted TaSe₇ pentagonal bipyramid]. As has 3 Se (1 at 2.40, 1 at 2.42 and 1 at 2.49 Å) and 1 K at 3.72 Å. Se1 and Se4 have 1 Ta at 2.37 to 2.38 Å and 4 K at 3.30 to 3.66 Å. Se2, Se6 and Se8 have 1 Se at 2.39 to 2.44 Å, 1 Ta at 2.59 to 2.64 Å (Se–Se–Ta 63 to 64°) and 2 K at 3.36 to 3.59 Å. Se3 has 1 As at 2.42 Å, 1 Ta at 2.66 Å (As–Se–Ta 103°) and 2 K at 3.50 and 3.68 Å. Se5 has 1 Se at 2.44 Å, 2 Ta at 2.64 and 2.92 Å and 3 K (1 at 3.69, 1 at 3.91 and 1 at 3.98 Å). Se7 and Se9 have 1 Se at 2.39 to 2.41 Å, 2 Ta at 2.62 to 2.87 Å and 2 K at 3.60 to 3.99 Å. Se10 has 1 As at 2.40 Å, 1 Ta at 2.63 Å (As–Se–Ta 93°) and 1 K at 3.96 Å. Se11 has 1 As at 2.49 Å, 1 Ta at 2.71 Å (As–Se–Ta 89°) and 3 K (1 at 3.73, 1 at 3.91 and 1 at 4.02 Å). The shortest Ta–Ta distance is 3.71 Å.", "Formation energy: −0.733 eV per atom, from bcc K (space group Im-3m), bcc Ta (space group Im-3m), grey As (space group R-3m) and trigonal Se (space group P3_121).", "Magnetism: no moments survive from a start with parallel spins.", "Band gap (PBE): 1.17 eV, indirect, from a point near k = (0, 0.55, 0) to a point near k = (0.89, 0, −0.56). The least direct gap is 1.22 eV, at a point near k = (0.73, 0, 0.42). Here k is in the reciprocal axes of the conventional cell."]}, "run_times": {"this_calculation": ["The learned potential PET-MAD, first guess at the structure, which DFT may not use (34 atoms): 11 s on 4 vCPUs (Intel Xeon).", "VASP, PBE single point, 2 runs (34 atoms): 2.3 min (9 k-points, spin-polarised, light settings) and 3.9 min (24 k-points) on 32 vCPUs.", "The learned potential PET-OMat, finite-difference Hessian to precondition DFT's relaxation (34 atoms): 14 s on 4 vCPUs (Intel Xeon).", "VASP, PBE relaxation (34 atoms, 9 k-points, 5 steps): 9.1 min on 32 vCPUs (AMD EPYC).", "VASP, PBE single point with band energies (34 atoms, 12 k-points, bands at 110 k-points): 18 min on 32 vCPUs (AMD EPYC).", "Together these used 18 vCPU-hours."]}}